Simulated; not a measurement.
{"formula": "ZrTe", "space_group": "P-6m2", "property": "Seebeck coefficient against doping and temperature", "of": {"carriers": "holes"}, "method": {"name": "Boltzmann equation at a constant relaxation time, on HSE06's bands with spin–orbit coupling, as our own script fitted them to its levels and r²SCAN's", "program": "The DFT code and BoltzTraP2 26.3.1", "known_error": "In our tests on five undoped semimetals at 300 K, it had the wrong sign in two, and missed the measured coefficients by 8 to 79 μV/K, while it gave another, Fe₂VAl, a false gap of about 1 eV. Our only test on a doped crystal whose bands overlap by over 0.1 eV in r²SCAN was Cu₃SbSe₄, which is really a semiconductor, and there it missed measured coefficients by up to 370 μV/K."}, "notes": ["BoltzTraP2 interpolated the bands from 413 k-points that symmetry leaves distinct, and misses further points near the edges by about 1 meV.", "Each mass is that of one parabolic band with as many holes and the same conductivity or Seebeck coefficient. Those are of the holes alone, and count the undoped crystal's own among them.", "The values without an axis are for grains of all orientations side by side.", "While one sign of carrier conducts, the coefficient depends on how the relaxation time changes with energy, and not on its length. The second set of values has scattering in proportion to the density of states, which in doped crystals missed measurements by more, nearly always falling short, and sometimes had the wrong sign. Among undoped semimetals it had the measured sign in CoSi, NbP, NbAs and TaAs, but on r²SCAN's bands not in Fe₂VAl.", "Doping only moves the Fermi level in the static crystal's bands, which is crude at 10²¹ per cm³. Phonon drag and polarons are left out, and whether the crystal can be so doped or so heated isn't calculated."], "caution": "Some of these results are doubtful; see the notes after them.", "structure": {"cell": {"a": 3.806, "c": 3.869}, "sites": [["Zr", "1a", 0, 0, 0], ["Te", "1d", "1/3", "2/3", 0.5]], "relaxed_in": "r²SCAN", "starting_structure": "a measured one from the Crystallography Open Database"}, "values": {"net_doping_per_cm3": [1e+18, 1e+19, 1e+20, 1e+21], "seebeck_coefficient_microvolt_per_K": {"300 K": [26, 27, 32, 24], "600 K": [38, 39, 49, 47], "900 K": [33, 34, 48, 66]}, "seebeck_coefficient_with_scattering_by_density_of_states_microvolt_per_K": {"300 K": [84, 82, 54, 10], "600 K": [64, 63, 50, 14], "900 K": [56, 55, 50, 18]}, "seebeck_coefficient_by_axis_microvolt_per_K": {"a": {"300 K": [23, 25, 40, 30], "600 K": [36, 38, 56, 57], "900 K": [36, 38, 56, 78]}, "c": {"300 K": [29, 29, 24, 12], "600 K": [40, 40, 41, 26], "900 K": [29, 29, 36, 39]}}, "conductivity_over_relaxation_time_1e18_per_ohm_m_s": {"300 K": [19, 19, 21, 67], "600 K": [23, 23, 25, 66], "900 K": [29, 30, 31, 65]}, "conductivity_over_relaxation_time_by_axis_1e18_per_ohm_m_s": {"a": {"300 K": [14, 14, 16, 69], "600 K": [19, 19, 21, 68], "900 K": [26, 26, 28, 67]}, "c": {"300 K": [30, 30, 33, 64], "600 K": [32, 32, 35, 63], "900 K": [36, 36, 38, 61]}}, "undoped_seebeck_coefficient_microvolt_per_K": {"300 K": 26, "600 K": 38, "900 K": 33}, "undoped_seebeck_coefficient_with_scattering_by_density_of_states_microvolt_per_K": {"300 K": 84, "600 K": 64, "900 K": 56}, "undoped_seebeck_coefficient_by_axis_microvolt_per_K": {"a": {"300 K": 23, "600 K": 36, "900 K": 36}, "c": {"300 K": 29, "600 K": 40, "900 K": 28}}, "undoped_conductivity_over_relaxation_time_1e18_per_ohm_m_s": {"300 K": 19, "600 K": 23, "900 K": 29}, "undoped_conductivity_over_relaxation_time_by_axis_1e18_per_ohm_m_s": {"a": {"300 K": 14, "600 K": 19, "900 K": 26}, "c": {"300 K": 30, "600 K": 32, "900 K": 36}}, "undoped_carriers_of_each_sign_per_cm3": {"300 K": 1e+20, "600 K": 1.5e+20, "900 K": 2.3e+20}, "fermi_level_below_the_valence_band_top_eV": {"300 K": [0.15, 0.15, 0.18, 0.44], "600 K": [0.16, 0.16, 0.19, 0.43], "900 K": [0.17, 0.18, 0.2, 0.42]}, "conductivity_mass_in_electron_masses": {"300 K": [0.17, 0.18, 0.2, 0.42], "600 K": [0.23, 0.23, 0.25, 0.43], "900 K": [0.28, 0.29, 0.3, 0.44]}, "seebeck_mass_in_electron_masses": {"300 K": [0.42, 0.42, 0.42, 0.8], "600 K": [0.49, 0.49, 0.51, 0.79], "900 K": [0.58, 0.58, 0.6, 0.8]}, "highest_power_factor_over_relaxation_time_1e10_W_per_m_K2_s": {"300 K": 5.0, "600 K": 16, "900 K": 28}, "doping_at_that_power_factor_per_cm3": {"300 K": 6e+20, "600 K": 7e+20, "900 K": 1e+21}, "seebeck_coefficient_at_that_power_factor_microvolt_per_K": {"300 K": 32, "600 K": 55, "900 K": 66}, "overlap_of_these_bands_eV": 0.15}, "ground_state": {"method": "r²SCAN", "program": "dft", "energy_above_hull_meV_per_atom": 0, "magnetic_order": "none"}, "notes_on_the_results": {"notes": ["The bands are r²SCAN's, corrected by a fit to HSE06's own levels at 116 k-points. Near the edges the fit misses a point that is left out of it by about 17 meV, on average.", "The bands have an overlap of 0.15 eV, against an overlap of 0.14 eV in r²SCAN with spin–orbit coupling. A narrow gap or an overlap can change much with the method, and these results with it.", "Within 0.3 eV of their top, the valence bands have maxima at a point near k = (0.3, 0.29, 0) (6 valleys, with one spin), at a point near k = (0, 0, 0.29) (2 valleys, with one spin, 0.02 eV lower) and at a point near k = (0.3, 0.29, 0) (6 valleys, with one spin, 0.09 eV lower). Here k is in the reciprocal axes of the conventional cell. Near the valence band's top the fit misses one of HSE06's own levels by 33 meV, so a valley there may be only the fit's, and the holes' masses and coefficients may be well off. Near the conduction band's bottom the fit misses one of HSE06's own levels by 48 meV. Valleys with a barrier of under 15 meV between them count as one. Where the coupling parts the spins, a valley that is named for a point may lie beside it.", "If the real crystal has a gap, even HSE06 may leave it too narrow or closed, since the structure was relaxed without one, which can move the bonds that set it.", "The undoped crystal's own electrons and holes change the coefficient by 10 μV/K or more up to 10²⁰ per cm³ at 300 K, up to 10²⁰ at 600 K and up to 10²⁰ at 900 K, and the second set's often at heavier doping and lower temperature too. Those values hang on the overlap, and on giving electrons and holes the same relaxation time.", "The undoped values hang on the overlap, and the coefficient above all on the assumption that electrons and holes have the same relaxation time.", "The highest power factor is sought among the dopings of 10¹⁷ to 10²¹ per cm³ that give the coefficient the carriers' own sign, and leave the Fermi level within 0.5 eV of the overlap. At 900 K it is still rising at one of those limits. At 300, 600 and 900 K its coefficient is under 100 μV/K in size, so the carriers' own conduction of heat would leave a poor thermoelectric.", "The remaining notes are on the crystal's structure and ground state.", "The ground state's bands, in r²SCAN, touch or overlap only slightly, and that functional can close a real gap."]}, "run_times": {"this_property": ["r²SCAN+SOC single point with band energies, 7 runs (2 atoms, 11×11×11 k-mesh): from 17 s (bands at 38 k-points) to 37 s (bands at 84 k-points) on 4 vCPUs, summing to 3.0 min.", "Gaussian-process model of a hybrid's correction to the bands, 5 runs: 2 s each on 4 vCPUs (AMD EPYC), summing to 10 s.", "HSE06+SOC single point with band energies, 4 runs (2 atoms, 6×6×6 k-mesh, light settings): from 2.6 min (bands at 20 k-points) to 3.8 min (bands at 28 k-points) on 16 vCPUs (AMD EPYC), summing to 12 min.", "BoltzTraP2, band interpolation and Boltzmann transport (2 atoms, 8 bands, 413 irreducible k-points): 66 s on 4 vCPUs (AMD EPYC).", "BoltzTraP2, band interpolation and search for valleys (2 atoms, 8 bands, 413 irreducible k-points): 55 s on 4 vCPUs (AMD EPYC).", "Together these used 3.6 vCPU-hours."]}}